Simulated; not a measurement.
{"formula": "La6C2NSe3", "space_group": "C2/m", "property": "orbital make-up of the electronic states", "method": {"name": "r²SCAN, with Löwdin's projections of the states", "program": "our DFT code", "known_error": "In our tests on 61 crystals, our DFT code and VASP agreed within 0.05 eV on a centre and 1 point on a share nine times in ten, but another choice of orbitals often changes a share by 10 to 60% of itself, and typically moves a centre by 0.1 eV, or by 0.3 for an early metal's d and 0.7 for a metal's p."}, "notes": ["Our DFT code projects the states on free atoms' orbitals, made orthogonal by Löwdin's method, and our own script averages over energy, so counts and shares are approximate.", "A shell's centre is the mean energy of the middle 80% of its filled states, over all its element's atoms, and its marks are the means around their 10% and 90% points. Its count includes its share of the bonds, so a formally empty shell has one too.", "What a shell has below the lowest energy that is counted, as in the 2s bands of N, O and F, is left out, so its count can be short.", "Energies are from the Fermi level, and states are counted down to −12 eV. A shell may have gaps between its marks, so its centre is a mean and needn't be a level. Weight in a distant band can pull a mark far out, and the centre too.", "Densities of states are of both spins, and are converged to about 5%, except beside narrow peaks and in dips. Those at the Fermi level are averaged over about 0.1 eV, so beside a steep edge they take in its tail.", "The rest of the states lies in shells that aren't named, such as most elements' outer s, or in no orbital, as between the atoms. Most metals' empty p shells aren't projected on, so their neighbours' counts and shares take in part of that weight.", "The d shell of La is wide enough to take in part of the neighbours' states, so its weight in the filled states and at the Fermi level can be too high.", "The f shell of La is empty in the free atom, so its count is mixed in from other states, and its weight in the filled states and at the Fermi level depends much on the projection.", "These states are calculated without spin–orbit coupling, which would split Se 4p."], "structure": {"cell": {"a": 6.931, "b": 12.003, "c": 7.357, "beta": 108.3}, "sites": [["La", "4i", 0.2629, 0, 0.7922], ["La", "8j", 0.2347, 0.1658, 0.2069], ["C", "4g", 0, 0.3336, 0], ["N", "2a", 0, 0, 0], ["Se", "2d", 0, 0.5, 0.5], ["Se", "4h", 0, 0.1678, 0.5]], "relaxed_in": "r²SCAN", "starting_structure": "a calculated one from the Alexandria database"}, "values": {"filled_shells": {"La 5d": {"electrons_per_atom": 1.7, "centre_eV": -2.44, "lower_mark_eV": -5.7, "upper_mark_eV": -0.8}, "La 4f": {"electrons_per_atom": 0.2, "centre_eV": -2.05, "lower_mark_eV": -4.5, "upper_mark_eV": -0.9}, "C 2p": {"electrons_per_atom": 3.2, "centre_eV": -1.27, "lower_mark_eV": -1.9, "upper_mark_eV": -1.0}, "N 2p": {"electrons_per_atom": 4.0, "centre_eV": -2.44, "lower_mark_eV": -3.2, "upper_mark_eV": -2.0}, "Se 4p": {"electrons_per_atom": 4.5, "centre_eV": -3.61, "lower_mark_eV": -4.4, "upper_mark_eV": -2.4}}, "states_at_the_fermi_level_per_eV_per_atom": 0.23, "mean_states_per_eV_per_atom_in_ranges_from_the_fermi_level": {"−1.5 to 0 eV": 0.6, "−0.3 to 0 eV": 0.18, "0 to 0.3 eV": 0.3, "0 to 1.5 eV": 0.41}, "shares_at_the_fermi_level_percent": {"La 5d": 81, "La 4f": 7, "C 2p": 4, "Se 4p": 4, "N 2p": 1, "the rest": 2}, "states_at_the_fermi_level_per_eV_per_atom_of_its_element": {"La 5d": 0.37, "La 4f": 0.033, "C 2p": 0.062, "N 2p": 0.026, "Se 4p": 0.039}}, "ground_state": {"method": "r²SCAN", "program": "our DFT code", "energy_above_hull_meV_per_atom": 28, "magnetic_order": "none"}, "notes_on_the_results": {"notes": ["Within 1.5 eV of the Fermi level the density of states, per eV and atom and averaged over about 0.1 eV, is highest (1.77) at −1.15 eV. It stays above half of that from −1.58 to −0.98 eV, which reaches beyond those 1.5 eV. Within 1.5 eV of the Fermi level it is lowest (0.017) at −0.70 eV."]}, "run_times": {"this_property": ["Our DFT code, r²SCAN single point with density of states (12 atoms, 180 k-points, 1,440-point k-mesh for the density of states): 65 s on 16 vCPUs (AMD EPYC)."]}}